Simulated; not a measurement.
{"formula": "C12H14N2O10U", "space_group": "P-1", "property": "relaxed structure and formation energy", "method": {"name": "r²SCAN+rVV10", "program": "dft", "known_error": "On molecular and organic crystals with hydrogen in our tests, none with a Hubbard U, it put 14 formation energies 0.1 eV per atom below their measured enthalpies, and made volumes 5% too small, on average. Its competing phases and elements may have used any of our builds. Put on one zero, their energies agreed within 0.13 meV per atom in nine of ten, but about one magnetic run in fifty ended in another state."}, "notes": ["The values with spin–orbit coupling rest on a further run, with no atom moved. All the others leave it out. With Pa to Cm we haven't tested the coupling's effect on the formation energy against measurement, and it can differ much between functionals and between programs.", "The hull is built from a list of measured and predicted phases of these elements, in the same method. Most of those were relaxed by a learned potential and then loosely by DFT, which in a few left the potential's cell as it was.", "In our tests the cohesive energies of Th to Cm missed by up to 1 eV per atom.", "The formation energy leaves out zero-point energy, which matters with so much hydrogen.", "An organic compound can lie far above the hull and still keep, since its bonds change only over high barriers.", "The groups are judged by their atoms' distances, and leave out bonds to metals.", "A label such as N1 counts that element's sites, in the structure's order.", "The formation energy is relative to N₂ molecules, H₂ molecules, α-U, graphite and O₂ molecules.", "Our list of phases has no other structure of this formula, so none was compared.", "Uranium has no stable isotope, so this crystal is radioactive.", "The gap in r²SCAN+rVV10 is typically 20 to 30% too narrow, by our tests.", "With spin–orbit coupling a gap in r²SCAN+rVV10 is usually too narrow, so it needn't be nearer the real one than the gap without."], "caution": "Some of these results are doubtful; see the notes after them.", "structure": {"cell": {"a": 9.098, "b": 9.637, "c": 10.411, "alpha": 83.76, "beta": 64.99, "gamma": 85.32}, "sites": [["N", "2i", 0.0656, 0.2872, 0.4607], ["N", "2i", 0.3511, 0.4429, 0.1979], ["H", "2i", -0.0033, 0.0365, 0.2282], ["H", "2i", 0.0482, 0.4519, 0.7277], ["H", "2i", 0.097, 0.6319, 0.9973], ["H", "2i", 0.1091, 0.3772, 0.585], ["H", "2i", 0.0648, 0.4062, 0.0995], ["H", "2i", 0.1033, 0.2214, 0.9118], ["H", "2i", 0.1393, 0.7678, 0.8898], ["H", "2i", 0.1729, 0.7401, 0.3973], ["H", "2i", 0.18, 0.2777, 0.7471], ["H", "2i", 0.23, 0.8976, 0.5438], ["H", "2i", 0.2027, 0.4681, 0.1339], ["H", "2i", 0.3368, 0.4049, 0.7893], ["H", "2i", 0.366, 0.6052, 0.6079], ["H", "2i", 0.4792, 0.6163, 0.0873], ["U", "2i", 0.4213, 0.0409, 0.7803], ["C", "2i", 0.0146, 0.1075, 0.2938], ["C", "2i", 0.0791, 0.7681, 0.4987], ["C", "2i", 0.1109, 0.8563, 0.5799], ["C", "2i", 0.1668, 0.1622, 0.2514], ["C", "2i", 0.1857, 0.2545, 0.3376], ["C", "2i", 0.3058, 0.1179, 0.1211], ["C", "2i", 0.3341, 0.336, 0.2954], ["C", "2i", 0.4235, 0.1839, 0.4609], ["C", "2i", 0.4278, 0.481, 0.764], ["C", "2i", 0.436, 0.3129, 0.3655], ["C", "2i", 0.4451, 0.5918, 0.6627], ["C", "2i", 0.4693, 0.5314, 0.1676], ["O", "2i", 0.0525, 0.7059, 0.9489], ["O", "2i", 0.1066, 0.4917, 0.1119], ["O", "2i", 0.144, 0.4086, 0.6546], ["O", "2i", 0.1937, 0.2051, 0.819], ["O", "2i", 0.2744, 0.0769, 0.0252], ["O", "2i", 0.2839, 0.9115, 0.7924], ["O", "2i", 0.397, 0.0716, 0.4213], ["O", "2i", 0.4421, 0.1916, 0.572], ["O", "2i", 0.4322, 0.8432, 0.2288], ["O", "2i", 0.4477, 0.1222, 0.1147]], "relaxed_in": "r²SCAN+rVV10", "before_relaxation": {"source": "a measured one from the Crystallography Open Database", "space_group": "P-1", "cell": {"a": 9.223, "b": 9.83, "c": 10.55, "alpha": 84.38, "beta": 65.63, "gamma": 86.34}, "sites": [["N", "2i", 0.0712, 0.2743, 0.454], ["N", "2i", 0.3549, 0.4297, 0.2014], ["H", "2i", 0.0099, 0.0384, 0.2292], ["H", "2i", 0.0608, 0.4368, 0.7092], ["H", "2i", 0.0898, 0.6569, 0.9906], ["H", "2i", 0.1067, 0.3637, 0.5998], ["H", "2i", 0.1067, 0.4076, 0.0923], ["H", "2i", 0.1297, 0.2314, 0.8981], ["H", "2i", 0.1354, 0.7621, 0.8964], ["H", "2i", 0.1508, 0.7634, 0.4262], ["H", "2i", 0.1941, 0.2554, 0.7505], ["H", "2i", 0.1971, 0.9066, 0.562], ["H", "2i", 0.2043, 0.4841, 0.1154], ["H", "2i", 0.3508, 0.434, 0.7718], ["H", "2i", 0.3855, 0.6187, 0.6063], ["H", "2i", 0.4873, 0.5874, 0.1096], ["U", "2i", 0.4215, 0.047, 0.7795], ["C", "2i", 0.0262, 0.097, 0.2859], ["C", "2i", 0.0681, 0.7834, 0.5104], ["C", "2i", 0.0969, 0.8703, 0.5903], ["C", "2i", 0.1736, 0.1524, 0.2475], ["C", "2i", 0.1923, 0.2426, 0.3333], ["C", "2i", 0.3114, 0.1116, 0.1192], ["C", "2i", 0.3358, 0.3243, 0.2967], ["C", "2i", 0.4176, 0.1726, 0.4616], ["C", "2i", 0.429, 0.4975, 0.7533], ["C", "2i", 0.4345, 0.3006, 0.3682], ["C", "2i", 0.4496, 0.6074, 0.6555], ["C", "2i", 0.4717, 0.5151, 0.1772], ["O", "2i", 0.0564, 0.7046, 0.9511], ["O", "2i", 0.1069, 0.4861, 0.1158], ["O", "2i", 0.1391, 0.4023, 0.6559], ["O", "2i", 0.2016, 0.2117, 0.8233], ["O", "2i", 0.2815, 0.0804, 0.0206], ["O", "2i", 0.2851, 0.9221, 0.7945], ["O", "2i", 0.4008, 0.062, 0.4174], ["O", "2i", 0.425, 0.1823, 0.5757], ["O", "2i", 0.4352, 0.8375, 0.2348], ["O", "2i", 0.4499, 0.1111, 0.1173]]}}, "values": {"formation_energy_eV_per_atom": -0.775, "energy_above_hull_meV_per_atom": 170, "cohesive_energy_eV_per_atom": 5.12, "band_gap_eV": 2.4, "gap_is_direct": false, "least_direct_gap_eV": 2.41, "density_g_per_cm3": 2.36, "volume_Å3_per_atom": 10.53, "magnetic_order": "none", "formation_energy_with_spin_orbit_eV_per_atom": -0.777, "band_gap_with_spin_orbit_eV": 2.18, "least_direct_gap_with_spin_orbit_eV": 2.2, "covalent_groups_of_non_metals_per_formula_unit": {"C12H6N2O4": 1, "H2O": 4}, "dimensions_of_bonding": 1, "is_polar": false, "nearest_neighbours_Å": {"H–O": 0.97, "H–C": 1.08, "C–O": 1.25, "N–C": 1.33, "C–C": 1.39, "U–O": 1.77}, "neighbours": {"N1 and N2": "2 C at 1.33 to 1.34 Å (119° apart)", "H1, H8, H10, H12, H13 and H14": "1 C at 1.08 to 1.09 Å", "H2, H5 and H7": "1 O at 0.97 to 0.98 Å, facing 1 O at 1.78 to 1.88 Å (O–H···O 159 to 170°)", "H3, H6 and H9": "1 O at 0.99 to 1.01 Å, facing 1 O at 1.60 to 1.72 Å (O–H···O 161 to 171°)", "H4": "1 O at 0.99 Å, facing 1 N at 1.82 Å (O–H···N 169°)", "H11": "1 O at 1.00 Å, facing 1 N at 1.73 Å (O–H···N 170°)", "U": "7 O (2 at 1.77 to 1.79 and 5 at 2.35 to 2.42 Å, the nearest two 175° apart)", "C1, C3, C9 and C11": "1 H at 1.08 Å and 2 C at 1.39 Å (C–C–C 118 to 119°)", "C2 and C12": "1 H at 1.08 to 1.09 Å, 1 N at 1.34 Å and 1 C at 1.39 Å (N–C–C 123°)", "C4 and C10": "3 C at 1.39 to 1.49 Å", "C5 and C7": "1 N at 1.33 to 1.34 Å and 2 C at 1.39 to 1.49 Å", "C6 and C8": "2 O at 1.25 to 1.27 Å (124° apart) and 1 C at 1.48 to 1.49 Å", "O1, O2 and O3": "2 H at 0.97 to 1.00 Å (107 to 110° apart)", "O4": "2 H at 0.99 and 1.01 Å (107° apart) and 1 U at 2.42 Å", "O5, O7, O8 and O10": "1 C at 1.25 to 1.27 Å and 1 U at 2.35 to 2.42 Å", "O6 and O9": "1 U at 1.77 to 1.79 Å"}, "lowest_mixture_of_other_formulas": [{"formula": "(NH4)4UO2(CO3)3", "space_group": "C2/c", "share_of_atoms": 0.299, "formation_energy_eV_per_atom": -1.171, "structure_is_from": "the Materials Project"}, {"formula": "C", "share_of_atoms": 0.265}, {"formula": "H2O", "space_group": "R-3", "share_of_atoms": 0.205, "formation_energy_eV_per_atom": -1.067, "structure_is_from": "the Materials Project"}, {"formula": "NH4HCO3", "space_group": "Pccn", "share_of_atoms": 0.171, "formation_energy_eV_per_atom": -0.965, "structure_is_from": "the Materials Project"}, {"formula": "U2O5", "space_group": "C2/c", "share_of_atoms": 0.06, "formation_energy_eV_per_atom": -3.517, "structure_is_by_analogy": true}], "energy_above_that_mixture_meV_per_atom": 170}, "measured": ["Measured at 150 K: a = 9.223 Å, b = 9.830 Å, c = 10.550 Å, α = 84.38°, β = 65.63° and γ = 86.34° (CrystEngComm, 2012; COD 7206983). The relaxed volume is 5.2% smaller. In the measured cell, the relaxed fractional coordinates put every atom but H within 0.20 Å of its measured place, and every H within 0.38 Å. A measured place of H is often rough, above all where it was found with X-rays, which hardly see H and put it too near the atom that it is bonded to."], "notes_on_the_results": {"notes": ["DFT reaches this structure both by itself and after a learned potential has taken the relaxation's first steps. No distortion of lower symmetry was looked for, except any that an order of spins or orbitals brings, so the crystal may be unstable against one.", "Its volume ends 5% smaller than in the measured structure from which it began. The calculation leaves out thermal and zero-point expansion.", "The strongest bonds, judged by their lengths, form chains and separate H₂O groups, and the shortest contact between those is H–O at 1.60 Å. Between atoms other than H it is O–O at 2.60 Å.", "No moments survive from a start with parallel spins.", "The band gap is indirect, from the zone-boundary point k = (0, 0.5, 0) to the zone-boundary point k = (0.5, 0.5, 0.5). The least direct gap lies at a point near k = (0.18, 0.46, −0.13). Here k is in the reciprocal axes of the conventional cell.", "Its band edges weren't searched for again with spin–orbit coupling, so its gap with that may be too wide."]}, "run_times": {"relaxation_and_ground_state": ["The learned potential PET-OMat, first guess at the structure, which DFT may not use (78 atoms): 49 s on 4 vCPUs (AMD EPYC).", "r²SCAN+rVV10 single point, 3 runs (78 atoms): from 11 s (8 k-points) to 22 s (12 k-points, spin-polarised) on 16 vCPUs (AMD EPYC), summing to 52 s.", "r²SCAN+rVV10 relaxation, 4 runs (78 atoms): from 79 s (8 k-points, 3 steps) to 8.9 min (12 k-points, 20 steps) on 16 vCPUs (AMD EPYC), summing to 16 min.", "r²SCAN+rVV10 single point with band energies, 2 runs (78 atoms, 18 k-points): 35 s (bands at 54 k-points) and 39 s (bands at 68 k-points) on 16 vCPUs (AMD EPYC).", "r²SCAN+rVV10+SOC single point with band energies (78 atoms, 8 k-points, bands at 14 k-points): 46 s on 16 vCPUs (AMD EPYC).", "Together these used 5.2 vCPU-hours."]}}